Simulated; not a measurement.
{"formula": "SrCuSb", "space_group": "P6_3/mmc", "property": "lattice thermal conductivity", "of": {"temperature_K": 300}, "method": {"name": "the phonons' Boltzmann equation with three-phonon, four-phonon and isotope scattering but none by electrons, and wave-like tunnelling between branches, on forces from r²SCAN+rVV10", "program": "The DFT code, phono3py 4.13 and FourPhonon 1.3, with our own scripts for the force constants", "known_error": "In our test of r²SCAN near 300 K on 44 crystals that are bonded in three dimensions, it lay typically 13% above single crystals' measured values and 50% above polycrystals', and one in ten was off by a factor of 2. None of those was a metal or a magnet, or held hydrogen."}, "notes": ["The crystal is taken as perfectly ordered, and any mixing of its elements on one kind of site, as in a solid solution, would usually lower the conductivity, and greatly if their masses differ widely.", "The conductivity is a mean over directions, for the perfect lattice as it is at 0 K, whether or not that survives to this temperature.", "The force constants were fitted to the forces in 92 randomly displaced supercells, without the long-range forces of Born charges, for which the crystal's gap in r²SCAN+rVV10 is too narrow.", "The strongest bonds set the cubic forces' share, which says little of a loosely held atom.", "The carriers' medians are weighted by the heat that each mode carries, and that of the free path needn't be the product of the other two. These medians follow whichever modes still carry the heat, so more scattering can raise them.", "Branches are counted from the lowest at each wavevector.", "The phonons' mesh has 2,025 wavevectors, and a listed mode's share of the heat is that of all its equivalent wavevectors together. The modes nearest Γ also stand for the longer waves that the mesh misses, so their shares, and those of the lowest frequencies, depend on the mesh.", "Tunnelling between branches is in the conductivity, and is left out of the shares of the heat and of the medians.", "The grains' walls are taken to scatter every phonon. The values by axis within one grain have the bulk crystal's tunnelling.", "As calculated, the crystal has no gap, or one of under 0.1 eV. Heat that electrons carry, which is most of a good metal's, is left out, and so is their scattering of phonons.", "The heat capacity and the diffusivity too are the vibrations' alone.", "Wavevectors q are in the reciprocal axes of the conventional cell.", "The values leave out spin–orbit coupling."], "caution": "The crystal's structure or ground state is in some doubt; see the notes after the results.", "values": {"conductivity_W_per_m_K": 5.2, "conductivity_by_axis_W_per_m_K": {"a": 6.0, "b": 6.0, "c": 3.4}, "isotopically_pure_conductivity_W_per_m_K": 5.2, "conductivity_in_100_nm_grains_W_per_m_K": 3.6, "conductivity_by_axis_within_one_100_nm_grain_W_per_m_K": {"a": 4.2, "b": 4.2, "c": 2.3}, "frequency_below_which_heat_is_carried_in_100_nm_grains_cm-1": {"50%": 68, "90%": 128}, "percent_of_heat_by_the_lowest_three_branches_in_100_nm_grains": 56, "lattice_thermal_diffusivity_mm2_per_s": 3.3, "isochoric_heat_capacity_MJ_per_m3_K": 1.57, "heat_carriers": {"median_free_path_nm": 26, "median_speed_km_per_s": 2.1, "median_lifetime_ps": 13, "percent_of_heat_capacity_that_carries_half_the_heat": 2.7}, "frequency_below_which_heat_is_carried_cm-1": {"50%": 59, "90%": 113}, "percent_of_heat_by_frequency_cm-1": {"0 to 20": 8, "20 to 40": 20, "40 to 60": 24, "60 to 80": 22, "80 to 100": 11, "100 to 120": 7, "120 to 140": 5, "over 140": 4}, "percent_of_heat_by_branch": {"1": 16, "2": 20, "3": 29, "4": 6, "5": 8, "6": 3, "7 to 18": 17}, "modes_that_carry_the_most_heat": [{"branch": 3, "at": "q = (1/15, 0, 0)", "equivalent_wavevectors": 6, "frequency_cm-1": 27, "speed_km_per_s": 4.6, "lifetime_ps": 74, "percent_of_heat": 4.9}, {"branch": 3, "at": "q = (1/15, 0, 1/9)", "equivalent_wavevectors": 12, "frequency_cm-1": 31, "speed_km_per_s": 4.3, "lifetime_ps": 37, "percent_of_heat": 3.4}, {"branch": 2, "at": "q = (1/15, 0, 0)", "equivalent_wavevectors": 6, "frequency_cm-1": 16, "speed_km_per_s": 2.7, "lifetime_ps": 100, "percent_of_heat": 2.2}, {"branch": 3, "at": "q = (0, 0, 1/9)", "equivalent_wavevectors": 2, "frequency_cm-1": 14, "speed_km_per_s": 3.4, "lifetime_ps": 230, "percent_of_heat": 2.0}, {"branch": 1, "at": "q = (1/15, 0, 1/9)", "equivalent_wavevectors": 12, "frequency_cm-1": 16, "speed_km_per_s": 2.3, "lifetime_ps": 66, "percent_of_heat": 1.7}, {"branch": 3, "at": "q = (2/15, 0, 1/9)", "equivalent_wavevectors": 12, "frequency_cm-1": 55, "speed_km_per_s": 4.3, "lifetime_ps": 23, "percent_of_heat": 1.5}, {"branch": 3, "at": "q = (1/15, 1/15, 1/9)", "equivalent_wavevectors": 12, "frequency_cm-1": 48, "speed_km_per_s": 4.2, "lifetime_ps": 22, "percent_of_heat": 1.5}, {"branch": 2, "at": "q = (1/15, 0, 1/9)", "equivalent_wavevectors": 12, "frequency_cm-1": 19, "speed_km_per_s": 2.6, "lifetime_ps": 38, "percent_of_heat": 1.3}], "heat_capacity_weighted_anharmonic_linewidth_percent_of_frequency": 1.0, "cubic_forces_at_classical_thermal_displacements_percent_of_harmonic": 20, "four_phonon_percent_of_heat_carrying_phonons_scattering": 10, "tunnelling_percent_of_conductivity": 1}, "structure": {"cell": {"a": 4.494, "c": 8.806}, "sites": [["Sr", "2a", 0, 0, 0], ["Cu", "2c", "1/3", "2/3", 0.25], ["Sb", "2d", "1/3", "2/3", 0.75]], "relaxed_in": "r²SCAN+rVV10", "starting_structure": "a calculated one from the Materials Project"}, "ground_state": {"method": "r²SCAN+rVV10", "program": "dft", "energy_above_hull_meV_per_atom": 0, "magnetic_order": "none"}, "notes_on_the_results": {"notes": ["The conductivity would be 12% higher without four-phonon scattering, and 1% lower in the relaxation-time approximation.", "Our own correction for the longest sound waves, which phono3py's mesh samples poorly, gives 7% of the conductivity.", "By the fitted force constants, the lowest optical mode at Γ is 68 cm⁻¹, moving the atoms mostly perpendicular to c, with 61% of its kinetic energy on Sb and 39% on Cu; and the lowest mode of the waves that double the cell, at A, is 43 cm⁻¹, moving the atoms mostly perpendicular to c, with 47% of its kinetic energy on Sb, 27% on Cu and 26% on Sr.", "A separate calculation of its harmonic spectrum, by frozen waves, found no imaginary mode at its own wavevectors.", "The remaining notes are on the crystal's structure and ground state.", "In r²SCAN+rVV10, a gap as narrow as this crystal's is often half the real one, or less."]}, "run_times": {"this_property": ["Drawing of randomly displaced supercells: 1 s on 4 vCPUs (AMD EPYC).", "r²SCAN+rVV10 single point, 96 runs: from 13 s (18 atoms, 36 k-points) to 48 s (30 atoms, 64 k-points) on 16 vCPUs, summing to 43 min.", "phono3py and FourPhonon, phonon Boltzmann transport with three-phonon scattering and randomly sampled four-phonon processes, after a fit of force constants to given forces (6 atoms, 2,025 three-phonon q-points): 2.5 min on 16 vCPUs (AMD EPYC).", "Together these used 12 vCPU-hours."]}}